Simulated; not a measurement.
{"formula": "MnFeV4O12", "space_group": "C2", "property": "relaxed structure and formation energy", "method": {"name": "r²SCAN+U (U = 1.7 eV on Mn, 2.5 eV on Fe and 1 eV on V)", "program": "dft", "known_error": "On oxides and halides with a U in our tests, it missed measured formation enthalpies by 0.03 eV per atom and volumes by 1% on average. Its competing phases and elements may have used one too. Put on one zero, their energies agreed within 0.13 meV per atom in nine of ten, but about one magnetic run in fifty ended in another state."}, "notes": ["A learned potential took the relaxation's first steps, and DFT finished it. No distortion of lower symmetry was looked for, except any that an order of spins or orbitals brings, so the crystal may be unstable against one.", "The hull is built from a list of measured and predicted phases of these elements, in the same method. Most of those were relaxed by a learned potential and then loosely by DFT, which in a few left the potential's cell as it was.", "The energies of the metals with a U, and of O₂, F₂ and Cl₂, each have a shift that is fitted to measured formation enthalpies.", "A label such as V1 counts that element's sites, in the structure's order.", "The formation energy is relative to Mn's fitted energy, Fe's fitted energy, V's fitted energy and O₂'s fitted energy.", "Our list of phases has no other structure of this formula, so none was compared.", "The relaxed crystal is itself among the listed phases, one from the Materials Project.", "In our tests on oxides, the gap in r²SCAN with a U missed measured ones by 0.5 eV on average, and was about as often too wide as too narrow.", "r²SCAN+U can choose the wrong magnetic order, or give one to a crystal that really has none."], "caution": "Some of these results are doubtful; see the notes after them.", "values": {"formation_energy_eV_per_atom": -2.26, "energy_above_hull_meV_per_atom": 8, "band_gap_eV": 1.27, "gap_is_direct": false, "least_direct_gap_eV": 1.43, "density_g_per_cm3": 3.38, "volume_Å3_per_atom": 13.83, "magnetic_order": "ferromagnetic", "kind_of_order_is_decided_in_this_method": true, "net_moment_μB_per_formula_unit": 9.0, "dimensions_of_bonding": 3, "is_polar": true, "nearest_neighbours_Å": {"V–O": 1.65, "Fe–O": 2.06, "Mn–O": 2.08}, "neighbours": {"Mn": "6 O (2 at 2.08, 2 at 2.15 and 2 at 2.21 Å) [MnO₆ octahedron, angles 79 to 98°]", "Fe": "6 O (2 at 2.06, 2 at 2.14 and 2 at 2.16 Å) [FeO₆ octahedron, angles 81 to 96°]", "V1 and V2": "4 O at 1.65 to 1.77 Å [VO₄ tetrahedron]", "O1 and O2": "1 V at 1.68 to 1.69 Å, 1 Mn at 2.15 to 2.21 Å and 1 Fe at 2.14 to 2.16 Å", "O3 and O4": "2 V at 1.77 Å (140 to 142° apart)", "O5": "1 V at 1.65 Å and 1 Fe at 2.06 Å (V–O–Fe 150°)", "O6": "1 V at 1.65 Å and 1 Mn at 2.08 Å (V–O–Mn 147°)"}, "shortest_distances_of_other_pairs_Å": {"Mn–Fe": 3.32, "V–V": 3.32, "Fe–V": 3.38, "Mn–V": 3.39}, "lowest_mixture_of_other_formulas": [{"formula": "MnV2O6", "space_group": "C2/m", "share_of_atoms": 0.312, "formation_energy_eV_per_atom": -2.333, "structure_is_from": "the Materials Project"}, {"formula": "Fe2V4O13", "space_group": "P2_1/c", "share_of_atoms": 0.264, "formation_energy_eV_per_atom": -2.169, "structure_is_from": "the Materials Project"}, {"formula": "Mn3Fe4V6O24", "space_group": "P-1", "share_of_atoms": 0.257, "formation_energy_eV_per_atom": -2.164, "structure_is_from": "the Materials Project"}, {"formula": "VO2", "space_group": "P2_1/c", "share_of_atoms": 0.167, "formation_energy_eV_per_atom": -2.465, "structure_is_from": "our own calculations"}], "energy_above_that_mixture_meV_per_atom": 8}, "structure": {"cell": {"a": 10.046, "b": 9.096, "c": 5.819, "beta": 110.56}, "sites": [["Mn", "2a", 0, -0.0004, 0], ["Fe", "2b", 0, 0.8239, 0.5], ["V", "4c", 0.2008, 0.5004, 0.4911], ["V", "4c", 0.2025, 0.3221, 0.9941], ["O", "4c", 0.1189, 0.8346, 0.8891], ["O", "4c", 0.1198, 0.9904, 0.399], ["O", "4c", 0.1374, 0.4165, 0.1986], ["O", "4c", 0.1404, 0.4039, 0.6992], ["O", "4c", 0.1437, 0.6714, 0.4689], ["O", "4c", 0.1508, 0.1493, 0.9745]], "relaxed_in": "r²SCAN+U (U = 1.7 eV on Mn, 2.5 eV on Fe and 1 eV on V)", "before_relaxation": {"source": "a calculated one from the Materials Project", "space_group": "C2", "cell": {"a": 10.269, "b": 9.269, "c": 5.939, "beta": 110.92}, "sites": [["Mn", "2a", 0, 0, 0], ["Fe", "2b", 0, 0.8227, 0.5], ["V", "4c", 0.2016, 0.5007, 0.4846], ["V", "4c", 0.2027, 0.322, 0.9874], ["O", "4c", 0.1188, 0.8332, 0.8911], ["O", "4c", 0.1193, 0.9904, 0.4012], ["O", "4c", 0.1388, 0.4129, 0.1949], ["O", "4c", 0.1424, 0.4088, 0.6964], ["O", "4c", 0.1434, 0.6714, 0.4594], ["O", "4c", 0.1482, 0.1501, 0.9603]]}}, "notes_on_the_results": {"notes": ["Through its 6 O, Mn shares edges with 2 Fe, and corners with 6 V. Through its 6 O, Fe shares edges with 2 Mn, and corners with 6 V. Through its 4 O, V1 shares corners with 1 Mn, 2 Fe and 2 V (V–O–V 140 to 142°). Through its 4 O, V2 shares corners with 2 Mn, 1 Fe and 2 V (V–O–V 140 to 142°).", "Occupations of the d shells' natural orbitals, out of 1 for each spin, with U = 2.5 eV on Fe and 1.7 eV on Mn and 1 eV on V: Mn, majority 0.99 × 3, 0.96, 0.95 and minority 0.10, 0.09, 0.03 × 3; Fe, majority 1.00, 0.99 × 2, 0.98 × 2 and minority 0.95, 0.11, 0.09, 0.04, 0.03; V1, majority 0.37, 0.36, 0.33, 0.30 × 2 and minority 0.35, 0.34, 0.32, 0.28, 0.25; V2, majority 0.38, 0.36, 0.34, 0.32, 0.29 and minority 0.35, 0.34, 0.31, 0.27, 0.25.", "The electrons with a U may settle in several states, and this is the lowest that a search found in this cell.", "The band gap runs from the top of the valence bands at the zone-boundary point k = (1, 0, −0.5) in the minority spin to the bottom of the conduction bands at a point near k = (0.76, 0.02, −0.32) in the other. At their nearest, the two edges' k-points lie 0.21 Å⁻¹ apart. The least direct gap within one spin lies at a point near k = (0.96, 0, −0.34). Here k is in the reciprocal axes of the conventional cell."]}, "run_times": {"relaxation_and_ground_state": ["The learned potential PET-OMat, first guess at the structure, which DFT may not use (18 atoms): 12 s on 4 vCPUs (AMD EPYC).", "r²SCAN+U single point, 12 runs (18 atoms, spin-polarised): from 14 s (30 k-points, light settings) to 40 s (36 k-points) on 4 vCPUs (AMD EPYC), summing to 4.8 min.", "r²SCAN+U single point, 13 runs (spin-polarised): from 21 s (36 atoms, 16 k-points, light settings) to 5.9 min (72 atoms, 48 k-points) on 16 vCPUs (AMD EPYC), summing to 14 min.", "r²SCAN+U search for the lowest filling of the orbitals, 2 runs (18 atoms, 12 k-points, spin-polarised, light settings): 25 s to 1.9 min each on 4 vCPUs (AMD EPYC).", "r²SCAN+U relaxation (18 atoms, 36 k-points, spin-polarised, 7 steps): 30 s on 16 vCPUs (AMD EPYC).", "r²SCAN+U single point with band energies, 3 runs (18 atoms, 192 k-points, spin-polarised): from 32 s (bands at 34 k-points) to 49 s (bands at 89 k-points) on 16 vCPUs (AMD EPYC), summing to 2.1 min.", "Together these used 4.9 vCPU-hours."]}}